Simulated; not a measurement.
{"formula": "MoF6", "space_group": "Im-3m", "property": "orbital make-up of the electronic states", "method": {"name": "r²SCAN+rVV10, with Löwdin's projections of the states", "program": "our DFT code", "known_error": "In our tests on 61 crystals, our DFT code and VASP agreed within 0.05 eV on a centre and 1 point on a share nine times in ten, but another choice of orbitals often changes a share by 10 to 60% of itself, and typically moves a centre by 0.1 eV, or by 0.3 for an early metal's d and 0.7 for a metal's p."}, "notes": ["Our DFT code projects the states on free atoms' orbitals, made orthogonal by Löwdin's method, and our own script averages over energy, so counts and shares are approximate.", "A shell's centre is the mean energy of the middle 80% of its filled states, over all its element's atoms, and its marks are the means around their 10% and 90% points. Its count includes its share of the bonds, so a formally empty shell has one too.", "What a shell has below the lowest energy that is counted, as in the 2s bands of N, O and F, is left out, so its count can be short.", "Energies are from the valence-band top, and states are counted down to −12 eV. A shell may have gaps between its marks, so its centre is a mean and needn't be a level. Weight in a distant band can pull a mark far out, and the centre too.", "The shares of the highest filled and the lowest empty state are means over any states that are degenerate with them. Those within 0.3 eV can differ, since a flatter band nearby can outweigh that state.", "The rest of the states lies in shells that aren't named, such as most elements' outer s, or in no orbital, as between the atoms. Most metals' empty p shells aren't projected on, so their neighbours' counts and shares take in part of that weight.", "The remaining notes are on the crystal's structure and ground state.", "A real form can lie above another if it is made at high pressure or temperature. DFT can also misrank two forms, as r²SCAN puts rutile above anatase, and hcp Co above bcc.", "In a crystal of molecules, the gap in r²SCAN+rVV10 was typically 35 to 45% narrower than by G₀W₀ in our tests."], "structure": {"cell": {"a": 6.324}, "sites": [["Mo", "2a", 0, 0, 0], ["F", "12e", 0.2891, 0, 0]], "relaxed_in": "r²SCAN+rVV10", "starting_structure": "a calculated one from the Materials Project"}, "values": {"filled_shells": {"Mo 4d": {"electrons_per_atom": 2.9, "centre_eV": -3.36, "lower_mark_eV": -4.1, "upper_mark_eV": -3.1}, "F 2p": {"electrons_per_atom": 5.4, "centre_eV": -1.22, "lower_mark_eV": -3.5, "upper_mark_eV": -0.1}}, "shares_within_0.3_eV_of_the_valence_band_top_percent": {"F 2p": 100}, "shares_within_0.3_eV_of_the_conduction_band_bottom_percent": {"Mo 4d": 61, "F 2p": 34, "the rest": 5}, "shares_of_the_highest_filled_state_percent": {"F 2p": 100}, "shares_of_the_lowest_empty_state_percent": {"Mo 4d": 59, "F 2p": 34, "the rest": 7}}, "ground_state": {"method": "r²SCAN+rVV10", "program": "our DFT code", "energy_above_hull_meV_per_atom": 46, "magnetic_order": "none"}, "notes_on_the_results": {"notes": ["The remaining notes are on the crystal's structure and ground state.", "The crystal lies 46 meV per atom above another structure of this formula, a measured one (COD 4343834) in space group Pnma."]}, "run_times": {"this_property": ["Our DFT code, r²SCAN+rVV10 single point with density of states (7 atoms, 6×6×6 k-mesh, 13×13×13 k-mesh for the density of states): 4 s on 16 vCPUs (AMD EPYC)."]}}